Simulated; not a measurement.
{"formula": "LaCF", "space_group": "C2/m", "property": "orbital make-up of the electronic states", "method": {"name": "r²SCAN, with Löwdin's projections of the states", "program": "our DFT code", "known_error": "In our tests on 61 crystals, our DFT code and VASP agreed within 0.05 eV on a centre and 1 point on a share nine times in ten, but another choice of orbitals often changes a share by 10 to 60% of itself, and typically moves a centre by 0.1 eV, or by 0.3 for an early metal's d and 0.7 for a metal's p."}, "notes": ["Our DFT code projects the states on free atoms' orbitals, made orthogonal by Löwdin's method, and our own script averages over energy, so counts and shares are approximate.", "A shell's centre is the mean energy of the middle 80% of its filled states, over all its element's atoms, and its marks are the means around their 10% and 90% points. Its count includes its share of the bonds, so a formally empty shell has one too.", "What a shell has below the lowest energy that is counted, as in the 2s bands of N, O and F, is left out, so its count can be short.", "Energies are from the Fermi level, and states are counted down to −12 eV. A shell may have gaps between its marks, so its centre is a mean and needn't be a level. Weight in a distant band can pull a mark far out, and the centre too.", "Densities of states are of both spins, and are converged to about 5%, except beside narrow peaks and in dips. Those at the Fermi level are averaged over about 0.1 eV, so beside a steep edge they take in its tail.", "The rest of the states lies in shells that aren't named, such as most elements' outer s, or in no orbital, as between the atoms. Most metals' empty p shells aren't projected on, so their neighbours' counts and shares take in part of that weight.", "The d shell of La is wide enough to take in part of the neighbours' states, so its weight in the filled states and at the Fermi level can be too high.", "The f shell of La is empty in the free atom, so its count is mixed in from other states, and its weight in the filled states and at the Fermi level depends much on the projection."], "structure": {"cell": {"a": 7.171, "b": 4.001, "c": 6.983, "beta": 96.69}, "sites": [["La", "4i", 0.1508, 0, 0.2327], ["C", "4i", 0.4299, 0, 0.0545], ["F", "4i", 0.1823, 0, 0.6037]], "relaxed_in": "r²SCAN", "starting_structure": "a calculated one from the Open Quantum Materials Database"}, "values": {"filled_shells": {"La 5d": {"electrons_per_atom": 1.4, "centre_eV": -4.12, "lower_mark_eV": -7.9, "upper_mark_eV": -0.4}, "La 4f": {"electrons_per_atom": 0.2, "centre_eV": -3.24, "lower_mark_eV": -7.4, "upper_mark_eV": -0.2}, "C 2p": {"electrons_per_atom": 2.8, "centre_eV": -4.06, "lower_mark_eV": -5.9, "upper_mark_eV": -1.6}, "F 2p": {"electrons_per_atom": 5.5, "centre_eV": -7.42, "lower_mark_eV": -8.0, "upper_mark_eV": -6.7}}, "states_at_the_fermi_level_per_eV_per_atom": 0.26, "mean_states_per_eV_per_atom_in_ranges_from_the_fermi_level": {"−1.5 to 0 eV": 0.2, "−0.3 to 0 eV": 0.25, "0 to 0.3 eV": 0.28, "0 to 1.5 eV": 0.35}, "shares_at_the_fermi_level_percent": {"La 5d": 51, "C 2p": 29, "La 4f": 14, "F 2p": 2, "the rest": 3}, "states_at_the_fermi_level_per_eV_per_atom_of_its_element": {"La 5d": 0.4, "La 4f": 0.11, "C 2p": 0.23, "F 2p": 0.018}}, "ground_state": {"method": "r²SCAN", "program": "our DFT code", "energy_above_hull_meV_per_atom": 0, "magnetic_order": "none"}, "notes_on_the_results": {"notes": ["Within 1.5 eV of the Fermi level the density of states, per eV and atom and averaged over about 0.1 eV, is highest (0.67) at the upper end of that range. Within 1.5 eV of the Fermi level it is lowest (0.15) at the lower end of that range."]}, "run_times": {"this_property": ["Our DFT code, r²SCAN single point with density of states (6 atoms, 500 k-points, 3,610-point k-mesh for the density of states): 17 s on 16 vCPUs (AMD EPYC)."]}}